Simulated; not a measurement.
{"formula": "SrCu4Au8", "space_group": "I4/mmm", "property": "optical response and colour of a metal", "method": {"name": "r²SCAN", "program": "dft", "known_error": "In our tests on 21 metals, its reflectance near 633 nm missed the measured one by 4 percentage points in the median, but by 19 to 28 in copper, TiN and AuAl₂, and in an earlier test by 38 in VN."}, "notes": ["The spectrum is that of independent particles, without local fields or spin–orbit coupling. The free electrons' damping isn't calculated, but taken as 0.1 eV. The transitions between bands are smeared by 0.1 eV, and their lifetimes, which would smooth peaks and dips, are left out.", "A reflectance is a flat surface's at normal incidence, and the colour is that of its mirror reflection in daylight. They and ε are means over polarisations. The film is free-standing and has that mean ε, and the sunlight is AM1.5G. The sphere is far smaller than the wavelength, and a value for a range is a mean over photon energy.", "r²SCAN puts the filled d bands of Cu and Au too high, so any transitions from them begin too low, in a true metal by some tenths of an eV.", "The lowest plasmon is taken as the first energy at which ε₁ rises through zero with an ε₂ under 2, or under 5 if that zero is sharp."], "values": {"unscreened_plasma_energy_of_free_electrons_eV": 5.1, "least_unscreened_plasma_energy_over_polarisations_eV": 4.4, "polarisation_of_plasmon_and_onset": "across c", "lowest_plasmon_eV": null, "interband_onset_eV": null, "reflectance_percent": {"450 nm": 51, "550 nm": 61, "633 nm": 70, "650 nm": 72}, "permittivity_at_633_nm": {"ε1": -11, "ε2": 11}, "interband_ε2": {"0.5 eV": 115, "0.75 eV": 85, "1 eV": 49, "1.25 eV": 29, "1.5 eV": 17, "2 eV": 10, "3 eV": 8.5, "5 eV": 4.5}, "plasmonic_quality_−ε1/ε2_at_633_nm": 1.0, "colour_CIELAB": {"L*": 83, "a*": 3, "b*": 9, "C*": 10}, "sunlight_absorbed_by_an_opaque_piece_percent": 28, "daylight_through_a_10_nm_film_percent": 37, "width_of_hyperbolic_range_eV": 0.0, "absorption_of_a_small_sphere_in_water_um2_per_um3": {"400 to 700 nm": 25, "700 to 1350 nm": 3.0}, "mean_interband_ε2_from_800_to_2500_nm": 56}, "structure": {"cell": {"a": 9.142, "c": 5.291}, "sites": [["Sr", "2a", 0, 0, 0], ["Cu", "8f", 0.25, 0.25, 0.25], ["Au", "8i", 0.3412, 0, 0], ["Au", "8j", 0.2772, 0.5, 0]], "relaxed_in": "r²SCAN", "starting_structure": "a calculated one from the Alexandria database"}, "ground_state": {"method": "r²SCAN", "program": "dft", "energy_above_hull_meV_per_atom": 5, "magnetic_order": "none"}, "notes_on_the_results": {"notes": ["The free electrons' plasma energy is 5.10 eV (5.4 across c and 4.4 along c). The plasmon is given for light polarised across c, where the crystal conducts best. That polarisation's ε₁ first rises through zero at 6.72 eV, but with an ε₂ of 3.3 that is too damped to count as a plasmon. With such a loss a zero counts only if its width is under a fifth of its energy, and this one's width is more than that energy. That polarisation has no plasmon up to 22 eV.", "For light polarised across c, the ε₂ of the transitions between bands is already over 1 at 0.3 eV, the lowest energy that is looked at, so no onset is given.", "At 633 nm, depending on the polarisation, it reflects 71% across c and 67% along c, a contrast of 4 points.", "The absorption of a small sphere of it in water has no strong, clear peak between 0.5 and 5 eV, but rises to 99 μm² per μm³ by 5 eV. The sphere's plasmon needs ε₁ near −3.5 and a small ε₂.", "From 6.06 eV to 6.39 eV, ε₁ is negative for one polarisation and positive for another, and that is the widest of several such stretches. But to count as hyperbolic it has to be larger in size than ε₂ in both, and no such range is 0.05 eV wide. Within that stretch it comes nearest at 6.11 eV, where ε is −0.21 + 3.6i across c and 0.17 + 2.9i along c."]}, "run_times": {"this_property": ["r²SCAN single point with independent-particle optics (13 atoms, 256 k-points, 128-point k-mesh for the optics, 191 bands, k·p interpolation between the k-points): 2.2 min on 4 vCPUs (AMD EPYC)."]}}